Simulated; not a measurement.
{"formula": "BaBe2Si2O7", "space_group": "Pmn2_1", "property": "point defect", "of": {"defect": "K on Ba's site"}, "method": {"name": "HSE06 supercell at one k-point, with the atoms held where r²SCAN left them after a search in PBEsol, and corrected for its size", "program": "VASP 6.6.1, with our DFT code for the band gap and the permittivities, and pydefect 0.10.1 for the correction", "known_error": "Only two deep acceptors' levels were checked, which were 0.06 and 0.13 eV deeper than measured; it binds localised holes less deeply than our study in r²SCAN, by up to 2 eV in the widest gaps."}, "notes": ["Charges from +1 to −1 were calculated, in a supercell of 96 atoms whose images lie 9.8 Å apart. There, at one mean-value k-point, away from Γ, VASP relaxed eight defect structures with PBEsol, and then, with r²SCAN, the best at each charge that the defect held. A relaxation stops, often at its first step in the second functional, once it is predicted to gain under 4 meV more in the first or 8 meV in the second, and that gain is counted. One that runs out of steps may have up to 50 meV left. The size correction (after Kumagai and Oba) uses a static permittivity of 8.7 to 9.5 by axis.", "Only the nearest neighbours are listed, so longer bonds may be left out.", "The remaining notes are on the crystal's structure and ground state.", "The gap in r²SCAN is typically 20 to 30% too narrow, by our tests."], "caution": "Some of these results are doubtful; see the notes after them.", "values": {"host_band_gap_eV": 7.64, "stable_charges": [0, -1], "further_charges_may_be_stable": true, "transition_levels": [{"charges": "0/-1", "above_valence_band_eV": 0.72, "below_conduction_band_eV": 6.92}]}, "structure": {"cell": {"a": 11.648, "b": 4.918, "c": 4.675}, "sites": [["Ba", "2a", 0, 0.2027, 0], ["Be", "4b", 0.2491, 0.8308, 0.007], ["Si", "4b", 0.1285, 0.675, 0.5209], ["O", "2a", 0, 0.7751, 0.4093], ["O", "4b", 0.133, 0.7302, 0.8603], ["O", "4b", 0.1394, 0.3553, 0.4522], ["O", "4b", 0.2231, 0.8663, 0.3579]], "relaxed_in": "r²SCAN", "starting_structure": "a measured one from the Crystallography Open Database"}, "ground_state": {"method": "r²SCAN", "program": "our DFT code", "energy_above_hull_meV_per_atom": 0, "magnetic_order": "none"}, "notes_on_the_results": {"notes": ["VASP then ran HSE06 on two of the defect's structures and on the perfect cell, with the atoms held. Those are the states that were stable in r²SCAN or might become so, and the hybrid hasn't tested any other charge. The valence-band top is the perfect cell's highest level, moved by r²SCAN's step from its k-point to the true top, and the gap of 7.6 eV is HSE06's by our DFT code.", "As the Fermi level rises through the gap, the defect's charge goes from 0 to −1. (0/−1) lies 0.72 eV above the valence-band top and 6.92 eV below the conduction-band bottom. No positive state was found to be stable in the gap (but no starting structure put a second hole into the first one's distortion).", "Counting from the valence-band top, the study from r²SCAN's energies, in the same gap, has (0/−1) at 1.63 eV. That study's energy at a charge of 0 isn't plain r²SCAN's, whose self-interaction tends to spread a carrier. The trapped hole's energy is taken from its orbital, as calculated in the same structure without that carrier.", "At a charge of −1, it has 12 O at 2.81 to 3.42 Å and 2 Be at 3.42 Å, where Ba had 12 O at 2.77 to 3.40 Å and 2 Be at 3.43 Å. At a charge of 0, with one unpaired electron and 67% of the atoms' spin on one O, it has 12 O at 2.72 to 3.43 Å, where Ba had 12 O at 2.77 to 3.40 Å.", "With self-interaction taken out, the study in r²SCAN traps a hole 1.63 eV from the valence-band top, at a charge of 0. Methods can differ by half an eV or more on such a carrier, even on one structure.", "HSE06 often makes so wide a gap too narrow, by a few tenths of an eV or, in the widest, by over 2 eV, so levels may lie further from one edge or both than is given, and one just inside the true gap may be missed."]}, "run_times": {"this_property": ["Our DFT code, r²SCAN single point (24 atoms, 32 k-points): 13 s on 4 vCPUs (AMD EPYC).", "Our DFT code, HSE06 single point with band energies (24 atoms, 18 k-points, bands at 2 k-points): 61 s on 16 vCPUs (AMD EPYC).", "Our DFT code, r²SCAN single point with band energies (24 atoms, 72 k-points, bands at 4 k-points): 24 s on 4 vCPUs (AMD EPYC).", "Our DFT code, r²SCAN DFPT Γ-point phonons, permittivity and Born charges with their ground state (24 atoms, 32 k-points, further k-points of its own for the field's response): 42 s on 16 vCPUs (AMD EPYC).", "pydefect, finite-size charge corrections, 19 runs: 2 to 4 s each on 4 vCPUs, summing to 54 s.", "Its runs, timed or not, include those on the perfect crystal, and the semilocal search for the defect's structures."]}}